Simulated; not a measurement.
{"formula": "CoRu7", "space_group": "P-6m2", "property": "surface energy and work function", "of": {"face": "(1 0 -1 0)", "terminations": ["2 Ru, with 2 Ru at 0.80 Å and CoRu at 2.32 Å beneath it as cut", "2 Ru, with CoRu at 0.75 Å beneath it as cut"]}, "method": {"name": "r²SCAN on a slab", "program": "dft", "known_error": "In our r²SCAN tests on four faces of Fe and Ni, work functions were 0.25 to 1.0 eV too low, and Fe's mean surface energy matched measurement; other magnets' are untested."}, "notes": ["Those differ slightly, which adds to the error of any difference between the runs, and can by itself fail a check.", "The slab was started in the crystal's magnetic order, and no other was tried at the face.", "The surface stress is rough: in our test on one face of a metal, it went from 0.8 to 1.9 N/m with the mesh and the thickness.", "The moments are sizes, for each element's outermost atoms, however deep those lie. Each is within a sphere whose radius is about 0.4 of its atom's shortest bond, so a change in that bond at the face changes the value by that alone.", "The cut breaks 44.1 Ru–Ru (2.63 to 2.76 Å) and 8.8 Co–Ru (2.68 Å) bonds per nm², for the two new faces together.", "The slab's two sides differ, so its energy and stress are their means, and any pair of numbers is in the order of the terminations.", "The slab is bare and stoichiometric. A learned potential (PET-OMat) chose its cut and starting positions, from which r²SCAN relaxed it, with its middle held. A reconstruction may have been missed, and no other thickness was tried.", "The remaining notes are on the crystal's structure and ground state.", "r²SCAN puts the magnetic metals Cr, Fe and Co too low in energy beside many of their compounds, so one that has been made can seem unstable, most of all where that element is among its competing phases.", "r²SCAN can give a metal moments that are too large, or that the real one lacks, and can choose the wrong order."], "caution": "The crystal's structure or ground state is in some doubt; see the notes after the results.", "structure": {"cell": {"a": 5.368, "c": 4.224}, "sites": [["Co", "1a", 0, 0, 0], ["Ru", "1d", "1/3", "2/3", 0.5], ["Ru", "3j", 0.5001, 0.4999, 0], ["Ru", "3k", 0.838, 0.162, 0.5]], "relaxed_in": "r²SCAN", "starting_structure": "an ordered model of a disordered alloy, made by putting other elements into a structure from the Materials Project or the Crystallography Open Database and relaxing it with the learned potential PET-OMat", "slab": {"atoms": 32, "thickness_A": 18.6, "surface_cell": {"a": 4.22, "b": 5.37, "gamma": 90.0}}}, "values": {"mean_surface_energy_J_per_m2": 2.93, "work_function_eV": [4.87, 4.68], "mean_tensile_surface_stress_averaged_over_directions_N_per_m": 2.7, "outer_atoms_move_out_from_slab_middle_A": [{"Ru": -0.1}, {"Ru": -0.05}], "moment_within_spheres_of_topmost_atoms_μB": [{"Co": 1.79}, {"Co": 1.9}], "their_moment_within_spheres_in_the_crystal_μB": [{"Co": 1.44}, {"Co": 1.44}]}, "ground_state": {"method": "r²SCAN", "program": "dft", "energy_above_hull_meV_per_atom": 77, "magnetic_order": "antiferromagnetic"}, "notes_on_the_results": {"notes": ["Another cut of this face gives 2.96 J/m², as the mean of its two sides.", "The remaining notes are on the crystal's structure and ground state.", "A non-collinear magnetic order, of which none was calculated, is likely to be lower."]}, "run_times": {"this_property": ["The learned potential PET-OMat, first guess at the structure, which DFT may not use (16 atoms): 8 s on 4 vCPUs (AMD EPYC).", "The learned potential PET-OMat, screening and relaxations of candidate slabs, 3 runs (at most 96 atoms): from 37 s (1 face) to 1.9 min (10 faces) on 16 vCPUs (Intel Xeon), summing to 3.2 min.", "r²SCAN relaxation in a fixed cell, 3 runs (spin-polarised, cell with vacuum): from 94 s (32 atoms, 63 k-points, 4 steps) to 3.9 min (48 atoms, 28 k-points, 5 steps) on 16 vCPUs, summing to 9.2 min.", "r²SCAN single point, 2 runs (spin-polarised, cell with vacuum): 9.3 min (32 atoms, 143 k-points) and 33 min (48 atoms, 66 k-points) on 16 vCPUs (AMD EPYC).", "r²SCAN single point (64 atoms, 48 k-points, spin-polarised, cell with vacuum): 37 min on 32 vCPUs (AMD EPYC).", "r²SCAN single point, 5 runs (spin-polarised): from 54 s (16 atoms, 1,001 k-points) to 7.8 min (64 atoms, 48 k-points, cell with vacuum) on 16 vCPUs, summing to 15 min.", "r²SCAN relaxation in a fixed cell, 2 runs (64 atoms, 24 k-points, spin-polarised, cell with vacuum, 4 steps): 1.7 h each on 16 vCPUs (AMD EPYC).", "Together these used 93 vCPU-hours.", "These runs were for 5 cuts of its faces together."]}}